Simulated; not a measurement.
{"formula": "TaRu3", "space_group": "I4/mmm", "property": "electric field gradients and quadrupole couplings", "method": {"name": "r²SCAN", "program": "dft", "known_error": "In our tests on 74 crystals, 83 quadrupole couplings of various elements lay typically 10% from the measured ones, and within 25% four times in five, though small ones can be far off."}, "notes": ["The gradients are for atoms at rest. Vzz is the tensor's principal value of largest size. A coupling is the size of eQVzz/h, for the isotope's tabulated quadrupole moment Q (Stone, IAEA, INDC(NDS)-0833, 2021). A site's number counts its element's sites in the structure's order.", "Spin–orbit coupling is left out, which can move the gradients at and beside Ta. In our tests it moved some heavy elements' by next to nothing, and Bi's in Bi₂Se₃ by over half."], "caution": "Some of these results are doubtful; see the notes after them.", "values": {"sites": {"Ta": {"Vzz_1e21_V_per_m2": -0.91, "asymmetry": 0.0, "isotope": "181Ta", "quadrupole_coupling_size_MHz": 69.9, "highest_NQR_line_MHz": 15.0}, "Ru1": {"Vzz_1e21_V_per_m2": 0.37, "asymmetry": 0.86, "Vzz_axis": "along c", "isotope": "101Ru", "quadrupole_coupling_size_MHz": 4.15, "highest_NQR_line_MHz": 1.12}, "Ru2": {"Vzz_1e21_V_per_m2": 1.27, "asymmetry": 0.0, "Vzz_axis": "along c", "isotope": "101Ru", "quadrupole_coupling_size_MHz": 14.1, "highest_NQR_line_MHz": 4.22}, "Ru3": {"Vzz_1e21_V_per_m2": -1.28, "asymmetry": 0.0, "Vzz_axis": "along c", "isotope": "101Ru", "quadrupole_coupling_size_MHz": 14.2, "highest_NQR_line_MHz": 4.27}}}, "structure": {"cell": {"a": 3.856, "c": 15.658}, "sites": [["Ta", "4e", 0, 0, 0.1196], ["Ru", "4c", 0, 0.5, 0], ["Ru", "4d", 0, 0.5, 0.25], ["Ru", "4e", 0, 0, 0.3716]], "relaxed_in": "r²SCAN", "starting_structure": "a calculated one from the Alexandria database"}, "ground_state": {"method": "r²SCAN", "program": "dft", "energy_above_hull_meV_per_atom": 83, "magnetic_order": "none"}, "notes_on_the_results": {"notes": ["At Ru1, a coarser mesh of k-points changes the gradient by 20%.", "At Ru3, a coarser mesh of k-points changes the gradient by 5%.", "By Löwdin's projections, Ru1's d orbitals hold 7.26 electrons, and dxy + dx²−y² − (dxz + dyz)/2 − dz² is −0.08, with z along the axis of Vzz; Ru2's d orbitals hold 7.27 electrons, and dxy + dx²−y² − (dxz + dyz)/2 − dz² is −0.04, with z along the axis of Vzz; Ru3's d orbitals hold 7.26 electrons, and dxy + dx²−y² − (dxz + dyz)/2 − dz² is +0.09, with z along the axis of Vzz. These counts move charge from anions to cations, so they compare only between sites with like neighbours, and to about 0.03 electron. A positive imbalance makes Vzz more positive, but uneven p orbitals, which aren't counted, often outweigh it.", "At Ta, a coarser mesh of k-points may change the gradient by up to a quarter, or by 0.04 × 10²¹ V/m² where it is small.", "Where the asymmetry is near 1, Vzz's sign and axis say little.", "The remaining notes are on the crystal's structure and ground state.", "Another structure of this formula, one from the Materials Project in space group Pm-3m, lies 18 meV per atom below the crystal."]}, "run_times": {"this_property": ["r²SCAN single point with electric field gradients (8 atoms, 3,456 k-points): 17 s on 16 vCPUs (AMD EPYC).", "r²SCAN single point with electric field gradients (8 atoms, 1,600 k-points): 27 s on 4 vCPUs (AMD EPYC).", "r²SCAN single point (8 atoms, 800 k-points): 20 s on 4 vCPUs (AMD EPYC).", "Together these used 7.7 vCPU-minutes."]}}